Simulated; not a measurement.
{"material": "amorphous Zn₇₀Sn₃₀ oxide", "family": "amorphous oxide semiconductors", "design": {"base": "Zn", "second": "Sn", "second_percent": 30, "third": null, "third_percent": 0, "fourth": null, "fourth_percent": 0}, "nominal_atomic_percent": {"O": 56.52, "Sn": 13.04, "Zn": 30.43}, "method": "One cell of this glass, which learned potentials quenched from the melt and DFT then relaxed. One cell's values scatter about the glass's. Springs kept the hot anions from pairing. So fast a quench leaves more disorder than a real glass has, and the composition may really crystallise or unmix. VASP then calculated the cells in r²SCAN+rVV10 at one k-point, without spin. A cell counts as relaxed if no force is over 0.15 eV/Å. A learned potential proposes how the ions follow a strain or a field, and directions in which it slides are pinned. That can leave one cell's modulus a fifth too high. The moduli are Voigt's averages, an upper bound. Neighbours are counted within 1.32 times the cation's usual distance to its three nearest anions, and their means are over the cations. The mean bond length averages each kind of bond's median. The formation energy is from the elements' crystals and molecules, whose runs had their own cutoff and k-meshes, with no correction. The electrons' responses are plain r²SCAN's. The spectrum is of independent electrons on a finer mesh, with the empty bands raised by HSE06's shift. Tauc's line is fitted where α is 30,000 to 200,000 per cm, and no gap is given where it ends well below the cells' lowest transitions. The index is at 633 nm, from ε∞ in a finite field, with that spectrum's dispersion.", "check_against_measurements": {"summary": "Against measurements on dense films and bulk glasses of oxides and oxynitrides, this method's mean error, and its root-mean-square error in a change, were: density 1% low and 5% (45 cases); Young's modulus 18% low and 21% (29 cases); index 1% high and 3% (34 cases); dielectric constant κ 3% low and 37% (76 cases); Tauc gap 13% low and 23% (31 cases, and 1 with no value). Over amorphous materials of all sorts, they were 1% high and 2% for 50 bond lengths, and 1% high and 13% for 53 coordination numbers. No formation energy or thermal conductivity was compared.", "properties": {"density": {"bar": "met", "least_change_taken_as_resolved": "12%"}, "Young's modulus": {"bar": "missed, with an error in a change of 21% (23% among films), against a bar of 11% and 64% for predicting no change", "least_change_taken_as_resolved": "26%"}, "refractive index": {"bar": "missed, with an error in a change of 4.1% among films, against a bar of 3.5% and 19% for predicting no change", "least_change_taken_as_resolved": "7%"}, "dielectric constant κ": {"bar": "missed, with an error in a change of 37% (45% among films), against a bar of 15% and 90% for predicting no change", "least_change_taken_as_resolved": "57%"}, "mean bond length": {"bar": "missed, with an error in a change of 2.7% among films, against a bar of 2% and 22% for predicting no change", "least_change_taken_as_resolved": "4%"}, "mean coordination number": {"bar": "missed, with an error in a change of 13% (15% among films), against a bar of 10% and 69% for predicting no change", "least_change_taken_as_resolved": "17%"}}}, "atoms_in_the_cell": {"O": 57, "Sn": 13, "Zn": 31}, "density_g_per_cm3": 6.064, "youngs_modulus_gpa": 111.104, "mean_coordination": 4.773, "mean_bond_length_angstrom": 2.02, "formation_energy_ev_per_atom": -1.626, "bulk_modulus_gpa": 116.105, "shear_modulus_gpa": 41.441, "failures": [], "structure_from_the_learned_potential": {"cubic_cell_side_angstrom": 10.742, "positions_angstrom": {"O": [[7.255, 0.581, 5.828], [5.963, 9.046, 3.776], [2.644, 4.64, 4.462], [0.214, 7.447, 0.042], [2.37, 4.306, 7.18], [2.512, 3.17, 2.215], [3.05, 9.5, 9.053], [2.541, 8.758, 1.536], [8.134, 7.686, 1.43], [4.848, 3.904, 2.597], [6.521, 8.548, 6.792], [5.186, 3.842, 9.926], [8.766, 5.146, 10.72], [5.883, 2.685, 7.2], [1.711, 6.922, 3.657], [8.95, 8.935, 4.634], [8.08, 10.338, 0.358], [5.662, 4.803, 5.05], [7.965, 6.183, 6.897], [7.968, 1.706, 8.707], [6.232, 1.716, 0.412], [3.866, 2.317, 5.201], [10.489, 9.12, 2.126], [1.818, 1.145, 0.431], [5.944, 10.544, 9.027], [0.721, 3.89, 10.55], [1.688, 1.217, 6.126], [7.908, 6.321, 3.831], [8.066, 3.33, 5.575], [7.964, 3.577, 2.491], [6.476, 5.626, 1.57], [7.805, 4.249, 8.592], [2.239, 5.934, 1.138], [9.606, 2.173, 0.307], [0.664, 0.974, 2.808], [8.485, 0.658, 2.976], [5.891, 1.662, 3.55], [8.71, 8.17, 9.164], [4.381, 6.835, 3.107], [3.459, 0.178, 3.077], [10.36, 5.5, 8.694], [4.3, 10.294, 6.004], [3.407, 7.312, 6.107], [3.046, 6.687, 9.405], [9.483, 10.502, 7.303], [0.069, 5.987, 5.691], [10.326, 5.99, 2.456], [3.823, 1.499, 8.522], [6.396, 6.883, 9.49], [10.233, 2.874, 7.7], [9.907, 1.286, 5.098], [5.112, 5.417, 7.424], [5.143, 8.835, 0.749], [10.577, 10.084, 9.93], [0.092, 3.4, 3.357], [1.028, 9.671, 4.701], [0.988, 8.538, 7.152]], "Sn": [[9.45, 8.837, 0.36], [5.861, 2.074, 9.116], [8.733, 1.707, 6.773], [10.115, 10.371, 3.704], [3.96, 2.134, 3.213], [0.748, 2.58, 1.367], [3.238, 5.231, 2.652], [8.325, 6.193, 8.933], [6.81, 4.485, 6.787], [3.718, 5.278, 6.02], [8.492, 5.538, 1.927], [0.993, 7.422, 1.9], [9.668, 3.637, 9.546]], "Zn": [[6.018, 6.088, 3.571], [4.687, 5.587, 9.273], [6.855, 0.046, 3.897], [2.648, 7.874, 7.911], [2.489, 0.531, 9.61], [5.049, 8.504, 5.595], [9.153, 0.567, 9.656], [1.93, 10.551, 1.801], [8.009, 1.545, 1.307], [0.536, 10.462, 6.52], [8.023, 9.546, 6.29], [1.246, 5.777, 10.084], [4.326, 8.786, 2.594], [1.318, 7.714, 5.361], [6.296, 7.303, 0.646], [7.711, 8.253, 3.281], [2.929, 2.443, 7.032], [2.756, 10.687, 4.934], [6.551, 3.445, 3.902], [0.431, 4.673, 7.1], [4.386, 10.344, 7.9], [6.643, 8.686, 8.662], [9.064, 2.616, 3.82], [10.407, 8.881, 8.424], [0.572, 5.194, 3.996], [3.399, 8.275, 10.576], [6.127, 10.412, 0.248], [0.946, 2.148, 4.605], [9.038, 6.606, 5.38], [5.898, 3.816, 0.933], [5.426, 1.305, 5.832]]}}, "structure_relaxed_by_dft": {"cubic_cell_side_angstrom": 10.707, "positions_angstrom": {"O": [[7.368, 0.614, 5.772], [5.995, 9.094, 3.76], [2.716, 4.584, 4.46], [0.233, 7.424, 10.697], [2.283, 4.359, 7.21], [2.491, 3.199, 2.09], [2.998, 9.37, 9.076], [2.521, 8.705, 1.497], [8.103, 7.697, 1.407], [4.827, 3.816, 2.614], [6.597, 8.48, 6.699], [5.398, 3.928, 9.991], [8.732, 5.096, 10.654], [6.031, 2.682, 7.107], [1.723, 6.859, 3.627], [9.027, 8.913, 4.633], [8.06, 10.29, 0.204], [5.608, 4.832, 5.023], [7.974, 6.193, 6.84], [8.103, 1.843, 8.737], [6.265, 1.68, 0.45], [2.8, 1.906, 4.874], [10.46, 9.09, 2.137], [1.88, 1.143, 0.282], [5.947, 10.572, 8.876], [0.705, 3.819, 10.257], [1.725, 0.801, 7.607], [7.886, 6.348, 3.808], [8.1, 3.388, 5.433], [7.821, 3.596, 2.442], [6.421, 5.663, 1.585], [7.774, 4.284, 8.506], [2.223, 5.88, 1.123], [9.618, 2.197, 0.373], [0.711, 0.947, 2.693], [8.472, 0.68, 2.986], [5.61, 1.711, 4.046], [8.701, 8.158, 9.148], [4.369, 6.871, 3.04], [3.584, 0.081, 2.911], [10.345, 5.82, 8.6], [4.281, 10.342, 6.103], [3.474, 7.306, 6.054], [3.066, 6.593, 9.367], [9.427, 10.607, 7.261], [0.047, 5.995, 5.572], [10.263, 6.048, 2.387], [4.012, 1.769, 8.656], [6.346, 6.926, 9.43], [10.194, 3.057, 7.59], [10.104, 1.413, 5.044], [5.099, 5.32, 7.441], [5.133, 8.843, 0.724], [10.581, 9.923, 9.77], [0.03, 3.454, 3.1], [1.087, 9.726, 4.848], [1.005, 8.319, 7.171]], "Sn": [[9.432, 8.829, 0.358], [5.923, 2.185, 9.101], [8.807, 1.812, 6.649], [10.18, 10.39, 3.73], [3.83, 2.078, 3.141], [0.78, 2.56, 1.194], [3.259, 5.23, 2.65], [8.257, 6.209, 8.898], [6.828, 4.528, 6.684], [3.697, 5.264, 6.052], [8.435, 5.548, 1.901], [1.01, 7.4, 1.867], [9.493, 3.494, 9.487]], "Zn": [[5.998, 6.15, 3.578], [4.736, 5.569, 9.305], [6.808, 0.159, 3.894], [2.811, 7.856, 7.848], [1.59, 0.115, 9.424], [5.077, 8.584, 5.597], [8.976, 0.172, 9.191], [2.012, 10.535, 1.659], [8.092, 1.36, 1.175], [0.587, 10.234, 6.791], [8.071, 9.547, 6.289], [1.371, 5.629, 9.991], [4.344, 8.845, 2.572], [1.351, 7.665, 5.336], [6.265, 7.315, 0.639], [7.735, 8.293, 3.267], [2.507, 2.531, 7.71], [2.798, 10.634, 4.908], [6.497, 3.435, 3.912], [0.339, 4.81, 7.062], [4.03, 10.633, 8.077], [6.524, 8.714, 8.564], [9.046, 2.624, 3.677], [0.007, 7.918, 8.71], [0.505, 5.18, 3.901], [3.43, 8.193, 10.547], [6.039, 10.41, 0.135], [1.042, 2.288, 4.329], [9.016, 6.765, 5.345], [6.045, 3.746, 1.046], [5.479, 1.186, 6.038]]}}, "run_times": ["melt and quench on the learned potential PET-MAD-S 1.6 (with VASP's single points, to correct its pressure), 6 runs (99 to 101 atoms): 2,517 to 8,057 s each on 16 vCPUs (AMD EPYC).", "r²SCAN+rVV10 relaxation in VASP, 6 runs (99 to 101 atoms): 847 to 6,438 s each on 16 vCPUs (AMD EPYC).", "r²SCAN response to a field in VASP, 4 runs (99 to 101 atoms): 1,901 to 3,697 s each on 16 vCPUs (AMD EPYC).", "r²SCAN+rVV10 force constants in VASP, 4 runs (99 to 101 atoms): 1,243 to 2,046 s each on 16 vCPUs (AMD EPYC, Intel Xeon).", "r²SCAN+rVV10 elastic constants in VASP, 6 runs (99 to 101 atoms): 2,289 to 9,605 s each on 16 vCPUs (AMD EPYC).", "HSE06 levels in VASP, 4 runs (99 to 101 atoms): 257 to 500 s each on 16 vCPUs (AMD EPYC, Intel Xeon).", "r²SCAN optical spectrum in VASP, 4 runs (99 to 101 atoms): 1,587 to 2,699 s each on 16 vCPUs (AMD EPYC, Intel Xeon)."]}